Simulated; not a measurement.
{"formula": "VSbO4", "space_group": "P2_1/c", "property": "lattice thermal conductivity", "of": {"temperature_K": 300}, "method": {"name": "the phonons' Boltzmann equation with three-phonon, four-phonon and isotope scattering but none by spins, and wave-like tunnelling between branches, on forces from r²SCAN", "program": "The DFT code, phono3py 4.13 and FourPhonon 1.3, with our own scripts for the force constants", "known_error": "In our test of r²SCAN near 300 K on 44 crystals that are bonded in three dimensions, it lay typically 13% above single crystals' measured values and 50% above polycrystals', and one in ten was off by a factor of 2. None of those was a metal or a magnet, or held hydrogen."}, "notes": ["The conductivity is a mean over directions, for the perfect lattice as it is at 0 K, whether or not that survives to this temperature.", "The force constants were fitted to the forces in 58 randomly displaced supercells, with Born charges found by perturbation theory with PBEsol+U, on the crystal as relaxed in that, with a U of 2.4 eV on V.", "The forces are those of the antiferromagnetic state that was calculated, at 0 K. Heat that the spins carry is left out, and so is their scattering of phonons. That scattering would lower the lattice's part, above all where the spins are disordered. In our test at 300 K, MnF₂, MnO and MnTe, and NiO and Fe₂O₃ with a U, came out at 0.7 to 1.4 times their measured conductivities, but Cr₂O₃ at 3.4 times.", "The strongest bonds set the cubic forces' share, which says little of a loosely held atom.", "The carriers' medians are weighted by the heat that each mode carries, and that of the free path needn't be the product of the other two. These medians follow whichever modes still carry the heat, so more scattering can raise them.", "Branches are counted from the lowest at each wavevector.", "The phonons' mesh has 729 wavevectors, and a listed mode's share of the heat is that of all its equivalent wavevectors together. The modes nearest Γ also stand for the longer waves that the mesh misses, so their shares, and those of the lowest frequencies, depend on the mesh.", "Tunnelling between branches is in the conductivity, and is left out of the shares of the heat and of the medians.", "The grains' walls are taken to scatter every phonon. The values by axis within one grain include tunnelling.", "The crystal is taken as perfectly ordered, and any mixing of its elements on one kind of site, as in a solid solution, would usually lower the conductivity, and greatly if their masses differ widely.", "An element's sites are numbered in the order in which the structure lists them.", "The heat capacity and the diffusivity too are the vibrations' alone.", "Wavevectors q are in the reciprocal axes of the conventional cell.", "The values leave out spin–orbit coupling.", "The remaining notes are on the crystal's structure and ground state.", "r²SCAN can choose the wrong magnetic order, or give one to a crystal that really has none."], "caution": "The crystal's structure or ground state is in some doubt; see the notes after the results.", "values": {"conductivity_W_per_m_K": 29, "conductivity_by_axis_W_per_m_K": {"a": 27, "b": 26, "c": 32}, "principal_conductivities_W_per_m_K": [26, 26, 34], "isotopically_pure_conductivity_W_per_m_K": 29, "conductivity_in_100_nm_grains_W_per_m_K": 15, "conductivity_by_axis_within_one_100_nm_grain_W_per_m_K": {"a": 13, "b": 13, "c": 17}, "frequency_below_which_heat_is_carried_in_100_nm_grains_cm-1": {"50%": 128, "90%": 306}, "percent_of_heat_by_the_lowest_three_branches_in_100_nm_grains": 65, "lattice_thermal_diffusivity_mm2_per_s": 11, "isochoric_heat_capacity_MJ_per_m3_K": 2.74, "heat_carriers": {"median_free_path_nm": 79, "median_speed_km_per_s": 4.1, "median_lifetime_ps": 17, "percent_of_heat_capacity_that_carries_half_the_heat": 1.5}, "frequency_below_which_heat_is_carried_cm-1": {"50%": 98, "90%": 233}, "percent_of_heat_by_frequency_cm-1": {"0 to 50": 14, "50 to 100": 37, "100 to 150": 27, "150 to 200": 9, "200 to 250": 5, "250 to 300": 3, "300 to 350": 2, "over 350": 4}, "percent_of_heat_by_branch": {"1": 36, "2": 22, "3": 22, "4": 3, "5": 2, "6": 2, "7 to 36": 13}, "modes_that_carry_the_most_heat": [{"branch": 3, "at": "q = (1/9, 0, 0)", "equivalent_wavevectors": 2, "frequency_cm-1": 60, "speed_km_per_s": 8.3, "lifetime_ps": 88, "percent_of_heat": 3.0}, {"branch": 3, "at": "q = (0, 0, 1/9)", "equivalent_wavevectors": 2, "frequency_cm-1": 59, "speed_km_per_s": 8.2, "lifetime_ps": 74, "percent_of_heat": 2.5}, {"branch": 1, "at": "q = (1/9, 1/9, 0)", "equivalent_wavevectors": 4, "frequency_cm-1": 40, "speed_km_per_s": 4.2, "lifetime_ps": 110, "percent_of_heat": 1.8}, {"branch": 1, "at": "q = (0, 0, 1/9)", "equivalent_wavevectors": 2, "frequency_cm-1": 30, "speed_km_per_s": 4.2, "lifetime_ps": 190, "percent_of_heat": 1.7}, {"branch": 1, "at": "q = (0, 1/9, 0)", "equivalent_wavevectors": 2, "frequency_cm-1": 34, "speed_km_per_s": 4.2, "lifetime_ps": 140, "percent_of_heat": 1.5}, {"branch": 1, "at": "q = (1/9, 0, −1/9)", "equivalent_wavevectors": 2, "frequency_cm-1": 34, "speed_km_per_s": 4.2, "lifetime_ps": 160, "percent_of_heat": 1.4}, {"branch": 3, "at": "q = (0, 1/9, 0)", "equivalent_wavevectors": 2, "frequency_cm-1": 54, "speed_km_per_s": 6.7, "lifetime_ps": 51, "percent_of_heat": 1.4}, {"branch": 1, "at": "q = (0, 1/9, 1/9)", "equivalent_wavevectors": 4, "frequency_cm-1": 39, "speed_km_per_s": 4.2, "lifetime_ps": 81, "percent_of_heat": 1.4}], "heat_capacity_weighted_anharmonic_linewidth_percent_of_frequency": 0.77, "cubic_forces_at_classical_thermal_displacements_percent_of_harmonic": 13, "four_phonon_percent_of_heat_carrying_phonons_scattering": 2, "tunnelling_percent_of_conductivity": 1}, "structure": {"cell": {"a": 5.547, "b": 4.618, "c": 5.573, "beta": 112.17}, "sites": [["V", "2a", 0, 0, 0], ["Sb", "2d", 0.5, 0, 0.5], ["O", "4e", 0.1576, 0.194, 0.3535], ["O", "4e", 0.3493, 0.6999, 0.6586]], "relaxed_in": "r²SCAN", "starting_structure": "a calculated one from the Alexandria database"}, "ground_state": {"method": "r²SCAN", "program": "dft", "energy_above_hull_meV_per_atom": 0, "magnetic_order": "antiferromagnetic"}, "notes_on_the_results": {"notes": ["The direction of the lowest principal value lies along b.", "The conductivity would be 2% higher without four-phonon scattering, and 1% higher in the relaxation-time approximation.", "Our own correction for the longest sound waves, which phono3py's mesh samples poorly, gives 12% of the conductivity.", "By the fitted force constants, the lowest optical mode at Γ is 135 cm⁻¹, with 100% of its kinetic energy on O (69% on O2 and 31% on O1); and the lowest mode of the waves that double the cell, at q = (1/2, 1/2, 1/2), is 99 cm⁻¹, with 67% of its kinetic energy on Sb, 19% on V and 13% on O. A mode can be low because its atoms are heavy, so these shares needn't show which atom is held most loosely.", "A separate calculation of its harmonic spectrum, by frozen waves, found no imaginary mode at its own wavevectors.", "The remaining notes are on the crystal's structure and ground state.", "Without a U, the gap in r²SCAN of a compound with moments on an open d shell can be several times too narrow."]}, "run_times": {"this_property": ["Drawing of randomly displaced supercells: 2 s on 4 vCPUs (AMD EPYC).", "r²SCAN single point, 62 runs (spin-polarised): from 29 s (72 atoms, 12 k-points) to 5.0 min (120 atoms, 12 k-points) on 16 vCPUs, summing to 1.7 h.", "PBEsol+U single point, 4 runs (24 atoms, spin-polarised): from 10 s (24 k-points, light settings) to 26 s (32 k-points) on 4 vCPUs (Intel Xeon), summing to 71 s.", "PBEsol+U single point (24 atoms, 144 k-points, spin-polarised): 9 s on 16 vCPUs (AMD EPYC).", "PBEsol+U search for the lowest filling of the orbitals, 2 runs (24 atoms, 12 k-points, spin-polarised, light settings): 10 s to 2.0 min each on 4 vCPUs (Intel Xeon).", "PBEsol+U relaxation (24 atoms, 32 k-points, spin-polarised, 5 steps): 17 s on 16 vCPUs (Intel Xeon).", "PBEsol+U single point with band energies, 2 runs (24 atoms, 144 k-points, spin-polarised): 30 s (bands at 16 k-points) and 42 s (bands at 103 k-points) on 16 vCPUs (Intel Xeon).", "PBEsol+U DFPT permittivity and Born charges with their ground state (24 atoms, 105 k-points, further k-points of its own for the field's response, spin-polarised): 90 s on 16 vCPUs (Intel Xeon).", "phono3py and FourPhonon, phonon Boltzmann transport with three-phonon scattering and randomly sampled four-phonon processes, after a fit of force constants to given forces (12 atoms, 729 three-phonon q-points): 7.6 min on 16 vCPUs (AMD EPYC).", "Together these used 31 vCPU-hours."]}}